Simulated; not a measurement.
{"formula": "WRu3", "space_group": "P-6m2", "property": "barrier to an atom's migration", "of": {"atom": "Ru", "mechanism": "interstitial", "path": "the easiest that leads in all three directions"}, "method": {"name": "r²SCAN in a supercell, on paths from nudged elastic bands in the learned potential PET-MAD", "program": "The DFT code, with UPET 0.3.1 and ASE 3.30 for the paths"}, "notes": ["The barrier is the least energy, above the lowest form of one isolated interstitial, at which the hops that were found join into one network in three directions. The energy to make the interstitial, its binding to other defects, and zero-point motion are left out.", "The supercell has 48 atoms and repeats every 8.7 Å, with the crystal's lattice held. The interstitial is neutral, since the crystal is a metal.", "The potential's own values and the hops' lengths come from structures that the learned potential PET-MAD relaxed and DFT didn't. The potential was trained on r²SCAN.", "An element's sites are numbered in the order in which the structure lists them.", "Fixed settings of the search for hops, unless a run says otherwise: BFGS relaxes the defect's forms to 0.015 eV/Å or for 150 steps, whichever comes first. A band starts with 5 to 9 images between its ends, and has springs of 1 eV/Å² and the improved tangent. FIRE moves it to 0.3 eV/Å or for 25 steps, and then, with its top image climbing and looser limits for the others, to 0.04 eV/Å or for 80 steps. A band that passes a resting place is split there. A top image that hasn't settled is then moved on its own, by BFGS. A hop is given up if its ends relax to other places, if over 0.12 eV/Å is left on its top image, or if an atom jumps over 2.2 Å between images. In a larger cell BFGS relaxes each form and saddle to 0.01 eV/Å or for 110 steps, with a saddle kept from moving along its band. Any band still running 120 minutes into the search is stopped, and so is any relaxation at 180 minutes.", "Fixed settings of DFT's correction of a hop: it takes up to 10 quasi-Newton steps, which start from the potential's force constants and move no atom over 0.2 Å. They end once the next is predicted to change the energy by under 0.02 eV, or 0.06 after the last that is allowed, and that change is added. A saddle whose first forces reach 0.15 eV/Å (rms) is also tested by a step off it, if any step is left.", "The values leave out spin–orbit coupling."], "caution": "Some of these results are doubtful; see the notes after them.", "values": {"barrier_in_all_three_directions_eV": 3.8, "hops_calculated_in_DFT": [{"between": "form A and form A", "length_Å": 1.78, "direction": "along c", "saddle_above_the_lowest_form_eV": 3.8}], "neighbours_of_the_moving_atom": {"at_the_limiting_saddle": "3 W at 2.22 to 2.26 Å and 6 Ru at 2.59 to 2.98 Å", "nearest_other_atom_there": "W at 2.91 Å", "nearest_W_there_had_they_not_moved": "1.43 to 1.69 Å"}, "by_the_learned_potential_alone": {"barrier_in_all_three_directions_without_size_correction_eV": 3.81, "energies_along_the_limiting_hop_without_size_correction_eV": [0.0, 1.09, 2.64, 3.81, 3.75, 3.79, 2.64, 1.08, 0.0], "limiting_hop_bows_by_Å": 1.6}}, "structure": {"cell": {"a": 2.737, "c": 8.707}, "sites": [["W", "1a", 0, 0, 0], ["Ru", "1b", 0, 0, 0.5], ["Ru", "2h", "1/3", "2/3", 0.2563]], "relaxed_in": "r²SCAN", "starting_structure": "an ordered model of a disordered alloy, made by putting other elements into a structure from the Materials Project or the Crystallography Open Database and relaxing it with the learned potential PET-OMat"}, "ground_state": {"method": "r²SCAN", "program": "dft", "energy_above_hull_meV_per_atom": 131, "magnetic_order": "none"}, "notes_on_the_results": {"notes": ["As the potential relaxes it in this supercell, without DFT, the interstitial can rest in several forms. Form A is at (0.00, 0.00, 0.10), with 1 W at 2.28 Å and 3 Ru at 2.39 Å (1 atom of W has moved 1.4 Å). Form B, which is 1.28 eV higher, is a pair of Ru atoms 2.19 Å apart, in place of one on a site of Ru1. Form C, which is 1.36 eV higher, is a pair of Ru atoms 2.21 Å apart, in place of one on a site of Ru2. Form D, which is 1.53 eV higher, is at (0.28, 0.14, 0.33), with 4 Ru at 2.18 to 2.48 Å, 3 more Ru at 2.63 to 2.66 Å and 1 W at 2.84 Å.", "The path also needs 2 other kinds of hop, with lower saddles, which this calculation left to the potential.", "The barrier isn't corrected for the strain between the defect and its periodic copies, which is often worth 0.1 eV. The potential's correction, from a cell of 288 atoms (16.4 Å), wasn't applied, since its energies, on structures that it relaxed and DFT didn't, shift there against each other by up to 0.64 eV, which is more than strain would explain, so the cell's size may matter more than usual.", "In the potential, and before any correction for the cell's size, the limiting hop has a resting place on the way, 0.06 eV below the saddle.", "On the potential's interstitial and saddle, r²SCAN found forces of 0.27 eV/Å (rms). Relaxing them in r²SCAN moved atoms by up to 0.22 Å. That took 1 step for the interstitial and 2 steps for the saddle.", "No barrier is given for the easiest path, since DFT didn't settle the saddle in 10 steps from the learned potential's structure.", "The potential's own barrier is rough, as any over 3 eV is, since a potential learns few cells that are so squeezed.", "In the supercell the potential has 1.33 eV for the saddle that limits its own easiest path, and on the same structures, with no atom moved, a second potential, PET-OMat, has 1.58 eV.", "The search follows a limited number of forms and hops, and can miss a lower path. Of 40 candidate hops, 9 were followed to a saddle, and 5 of those proved to be several hops in a row.", "The remaining notes are on the crystal's structure and ground state.", "The crystal lies 131 meV per atom above another structure of this formula, one from the Materials Project in space group P6_3/mmc."]}, "run_times": {"this_property": ["The learned potential PET-MAD, relaxations and nudged elastic bands for an interstitial's hops (49 atoms, at least 9 paths, minima and saddles relaxed again with 289 atoms): 27 min on 16 vCPUs (Intel Xeon).", "The learned potential PET-MAD, finite-difference Hessian to precondition DFT's steps, 2 runs (49 atoms): 39 to 50 s each on 4 vCPUs.", "r²SCAN single point, 6 runs (49 atoms, 5×5×5 k-mesh): 45 s to 3.0 min each on 16 vCPUs (AMD EPYC), summing to 11 min.", "Together these used 10 vCPU-hours."]}}